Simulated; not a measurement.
{"series": "Ions by the loss of OH from AlF₃₋ₙ(OH)ₙ, in the gas", "what_changes": "the number of F ligands that OH replaces, n", "about": "These values are gathered from the members' own records, and the series may have further members that aren't given here. A pair of members is compared in the methods that have both. The methods disagree on it if two put it in opposite orders, each by more than any stated margin, and it's otherwise too close to tell if one is within that margin. Signs are counted likewise. A percentage is null where the mean size is within the margin. Agreement between methods doesn't show that they're right.", "quantities": [{"quantity": "the threshold at 0 K of dissociative attachment, with the electron on what is lost, in eV", "methods_and_checks": ["A threshold is the least energy that an electron has to bring for the parts at rest, with no barrier or resonance calculated, and a negative one means that the step gives out energy. Single points in PySCF, in a triple-zeta basis with diffuse functions (quadruple zeta for CCSD(T)), on ωB97X-D3(BJ) structures, with a shared spin–orbit shift and, unless the value is vertical, zero-point energy. A member may never have been made. Each ion has the lowest form that any start reached. Other isomers weren't searched for, and may lie lower. Thresholds of attachment aren't checked against measurements."], "members": [{"member": "e⁻ + AlF(OH)2 → AlF(OH) + OH⁻", "ωB97M-V": 3.82, "PBE0-D3(BJ)": 3.66, "r²SCAN-D4": 3.65, "B2GP-PLYP-D3(BJ)": 3.72, "CCSD(T)": 3.75}, {"member": "e⁻ + Al(OH)3 → Al(OH)2 + OH⁻", "ωB97M-V": 3.86, "PBE0-D3(BJ)": 3.68, "r²SCAN-D4": 3.67, "B2GP-PLYP-D3(BJ)": 3.76, "CCSD(T)": 3.78}], "agreement": {"margin": 0.05, "all methods": {"on_each_member's_sign": {"agree": 2, "disagree": 0}, "on_each_pair's_order": {"agree": 0, "disagree": 0, "too_close_to_tell": 1}}, "PBE0-D3(BJ) against ωB97M-V": {"on_each_member's_sign": {"agree": 2, "disagree": 0}, "on_each_pair's_order": {"agree": 0, "disagree": 0, "too_close_to_tell": 1}, "mean_difference": -0.17, "mean_absolute_difference_as_percent_of_the_mean_size": 4.4, "mean_absolute_difference_in_changes_between_members_as_percent_of_their_mean_size": null}, "r²SCAN-D4 against ωB97M-V": {"on_each_member's_sign": {"agree": 2, "disagree": 0}, "on_each_pair's_order": {"agree": 0, "disagree": 0, "too_close_to_tell": 1}, "mean_difference": -0.18, "mean_absolute_difference_as_percent_of_the_mean_size": 4.7, "mean_absolute_difference_in_changes_between_members_as_percent_of_their_mean_size": null}, "B2GP-PLYP-D3(BJ) against ωB97M-V": {"on_each_member's_sign": {"agree": 2, "disagree": 0}, "on_each_pair's_order": {"agree": 0, "disagree": 0, "too_close_to_tell": 1}, "mean_difference": -0.1, "mean_absolute_difference_as_percent_of_the_mean_size": 2.6, "mean_absolute_difference_in_changes_between_members_as_percent_of_their_mean_size": null}, "CCSD(T) against ωB97M-V": {"on_each_member's_sign": {"agree": 2, "disagree": 0}, "on_each_pair's_order": {"agree": 0, "disagree": 0, "too_close_to_tell": 1}, "mean_difference": -0.075, "mean_absolute_difference_as_percent_of_the_mean_size": 2.0, "mean_absolute_difference_in_changes_between_members_as_percent_of_their_mean_size": null}}}, {"quantity": "the threshold at 0 K of dissociative ionisation, in eV", "methods_and_checks": ["A threshold is the least energy that an electron has to bring for the parts at rest, with no barrier or resonance calculated, and a negative one means that the step gives out energy. Single points in PySCF, in a triple-zeta basis with diffuse functions (quadruple zeta for CCSD(T)), on ωB97X-D3(BJ) structures, with a shared spin–orbit shift and, unless the value is vertical, zero-point energy. A member may never have been made. Each ion has the lowest form that any start reached. Other isomers weren't searched for, and may lie lower. The check that follows covers only the members that are marked as within it. On 16 measured thresholds of dissociative ionisation (of halomethanes, three hydrides and three carbonyls), ωB97M-V is off by a mean of 0.25 eV (2.1%), which passes the limit of 3% that was set beforehand, as do its trends."], "members": [{"member": "e⁻ + AlF(OH)2 → AlF(OH)⁺ + OH + 2 e⁻", "ωB97M-V": 13.35, "PBE0-D3(BJ)": 13.29, "r²SCAN-D4": 13.34, "B2GP-PLYP-D3(BJ)": 13.37, "CCSD(T)": 13.44}, {"member": "e⁻ + Al(OH)3 → Al(OH)2⁺ + OH + 2 e⁻", "note": "Al(OH)2⁺ keeps 2 imaginary modes, of up to 89i cm⁻¹, which pushing the atoms that way didn't remove.", "ωB97M-V": 12.71, "PBE0-D3(BJ)": 12.65, "r²SCAN-D4": 12.7, "B2GP-PLYP-D3(BJ)": 12.72, "CCSD(T)": 12.81}], "agreement": {"margin": 0.05, "all methods": {"on_each_member's_sign": {"agree": 2, "disagree": 0}, "on_each_pair's_order": {"agree": 1, "disagree": 0}}, "PBE0-D3(BJ) against ωB97M-V": {"on_each_member's_sign": {"agree": 2, "disagree": 0}, "on_each_pair's_order": {"agree": 1, "disagree": 0}, "mean_difference": -0.06, "mean_absolute_difference_as_percent_of_the_mean_size": 0.5, "mean_absolute_difference_in_changes_between_members_as_percent_of_their_mean_size": 0.0}, "r²SCAN-D4 against ωB97M-V": {"on_each_member's_sign": {"agree": 2, "disagree": 0}, "on_each_pair's_order": {"agree": 1, "disagree": 0}, "mean_difference": -0.01, "mean_absolute_difference_as_percent_of_the_mean_size": 0.1, "mean_absolute_difference_in_changes_between_members_as_percent_of_their_mean_size": 0.0}, "B2GP-PLYP-D3(BJ) against ωB97M-V": {"on_each_member's_sign": {"agree": 2, "disagree": 0}, "on_each_pair's_order": {"agree": 1, "disagree": 0}, "mean_difference": 0.015, "mean_absolute_difference_as_percent_of_the_mean_size": 0.1, "mean_absolute_difference_in_changes_between_members_as_percent_of_their_mean_size": 1.6}, "CCSD(T) against ωB97M-V": {"on_each_member's_sign": {"agree": 2, "disagree": 0}, "on_each_pair's_order": {"agree": 1, "disagree": 0}, "mean_difference": 0.095, "mean_absolute_difference_as_percent_of_the_mean_size": 0.7, "mean_absolute_difference_in_changes_between_members_as_percent_of_their_mean_size": 1.6}}}, {"quantity": "the threshold at 0 K of dissociative attachment, with the electron on what remains, in eV", "methods_and_checks": ["A threshold is the least energy that an electron has to bring for the parts at rest, with no barrier or resonance calculated, and a negative one means that the step gives out energy. Single points in PySCF, in a triple-zeta basis with diffuse functions (quadruple zeta for CCSD(T)), on ωB97X-D3(BJ) structures, with a shared spin–orbit shift and, unless the value is vertical, zero-point energy. A member may never have been made. Each ion has the lowest form that any start reached. Other isomers weren't searched for, and may lie lower. Thresholds of attachment aren't checked against measurements."], "members": [{"member": "e⁻ + AlF(OH)2 → AlF(OH)⁻ + OH", "ωB97M-V": 3.77, "PBE0-D3(BJ)": 3.66, "r²SCAN-D4": 3.79, "B2GP-PLYP-D3(BJ)": 3.88, "CCSD(T)": 3.83}, {"member": "e⁻ + Al(OH)3 → Al(OH)2⁻ + OH", "ωB97M-V": 4.06, "PBE0-D3(BJ)": 3.94, "r²SCAN-D4": 4.06, "B2GP-PLYP-D3(BJ)": 4.16, "CCSD(T)": 4.1}], "agreement": {"margin": 0.05, "all methods": {"on_each_member's_sign": {"agree": 2, "disagree": 0}, "on_each_pair's_order": {"agree": 1, "disagree": 0}}, "PBE0-D3(BJ) against ωB97M-V": {"on_each_member's_sign": {"agree": 2, "disagree": 0}, "on_each_pair's_order": {"agree": 1, "disagree": 0}, "mean_difference": -0.115, "mean_absolute_difference_as_percent_of_the_mean_size": 2.9, "mean_absolute_difference_in_changes_between_members_as_percent_of_their_mean_size": 3.4}, "r²SCAN-D4 against ωB97M-V": {"on_each_member's_sign": {"agree": 2, "disagree": 0}, "on_each_pair's_order": {"agree": 1, "disagree": 0}, "mean_difference": 0.01, "mean_absolute_difference_as_percent_of_the_mean_size": 0.3, "mean_absolute_difference_in_changes_between_members_as_percent_of_their_mean_size": 6.9}, "B2GP-PLYP-D3(BJ) against ωB97M-V": {"on_each_member's_sign": {"agree": 2, "disagree": 0}, "on_each_pair's_order": {"agree": 1, "disagree": 0}, "mean_difference": 0.105, "mean_absolute_difference_as_percent_of_the_mean_size": 2.7, "mean_absolute_difference_in_changes_between_members_as_percent_of_their_mean_size": 3.4}, "CCSD(T) against ωB97M-V": {"on_each_member's_sign": {"agree": 2, "disagree": 0}, "on_each_pair's_order": {"agree": 1, "disagree": 0}, "mean_difference": 0.05, "mean_absolute_difference_as_percent_of_the_mean_size": 1.3, "mean_absolute_difference_in_changes_between_members_as_percent_of_their_mean_size": 6.9}}}]}